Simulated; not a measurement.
{"formula": "C13H8BrClFNO", "space_group": "P-1", "property": "orbital make-up of the electronic states", "method": {"name": "r²SCAN+rVV10, with Löwdin's projections of the states", "program": "our DFT code", "known_error": "In our tests on 61 crystals, our DFT code and VASP agreed within 0.05 eV on a centre and 1 point on a share nine times in ten, but another choice of orbitals often changes a share by 10 to 60% of itself, and typically moves a centre by 0.1 eV, or by 0.3 for an early metal's d and 0.7 for a metal's p."}, "notes": ["Our DFT code projects the states on free atoms' orbitals, made orthogonal by Löwdin's method, and our own script averages over energy, so counts and shares are approximate.", "A shell's centre is the mean energy of the middle 80% of its filled states, over all its element's atoms, and its marks are the means around their 10% and 90% points. Its count includes its share of the bonds, so a formally empty shell has one too.", "Energies are from the valence-band top, and states are counted down to −12 eV. A shell may have gaps between its marks, so its centre is a mean and needn't be a level. Weight in a distant band can pull a mark far out, and the centre too.", "The shares of the highest filled and the lowest empty state are means over any states that are degenerate with them. Those within 0.3 eV can differ, since a flatter band nearby can outweigh that state.", "The rest of the states lies in shells that aren't named, such as most elements' outer s, or in no orbital, as between the atoms.", "These states are calculated without spin–orbit coupling, which would split Br 4p.", "The remaining notes are on the crystal's structure and ground state.", "In a crystal of molecules, the gap in r²SCAN+rVV10 was typically 35 to 45% narrower than by G₀W₀ in our tests."], "caution": "Some of these results are doubtful; see the notes after them.", "structure": {"cell": {"a": 8.007, "b": 8.548, "c": 10.685, "alpha": 68.55, "beta": 68.58, "gamma": 62.59}, "sites": [["C", "2i", -0.0037, 0.3179, 0.4259], ["C", "2i", 0.047, 0.6638, 0.7921], ["C", "2i", 0.0784, 0.1572, 0.2157], ["C", "2i", 0.0856, 0.5849, 0.6863], ["C", "2i", 0.126, 0.1375, 0.4325], ["C", "2i", 0.1702, 0.0545, 0.3251], ["C", "2i", 0.2141, 0.0371, 0.5485], ["C", "2i", 0.3476, 0.5223, 0.2367], ["C", "2i", 0.35, 0.4446, 0.1427], ["C", "2i", 0.4323, 0.8444, 0.7616], ["C", "2i", 0.436, 0.7725, 0.6614], ["C", "2i", 0.4547, 0.4119, 0.3351], ["C", "2i", 0.4599, 0.2641, 0.1402], ["H", "2i", 0.0376, 0.6205, 0.4909], ["H", "2i", 0.1147, 0.5867, 0.8783], ["H", "2i", 0.1671, 0.1065, 0.6306], ["H", "2i", 0.2647, 0.6654, 0.2326], ["H", "2i", 0.3419, 0.8408, 0.4159], ["H", "2i", 0.3498, 0.9865, 0.7617], ["H", "2i", 0.4545, 0.4677, 0.4113], ["H", "2i", 0.4589, 0.21, 0.0633], ["O", "2i", 0.2942, 0.8846, 0.3275], ["N", "2i", 0.3415, 0.8737, 0.5534], ["Br", "2i", 0.1282, 0.0456, 0.0756], ["Cl", "2i", 0.241, 0.359, 0.6988], ["F", "2i", 0.2403, 0.5488, 0.05]], "relaxed_in": "r²SCAN+rVV10", "starting_structure": "a measured one from the Crystallography Open Database"}, "values": {"filled_shells": {"C 2p": {"electrons_per_atom": 2.6, "centre_eV": -5.19, "lower_mark_eV": -9.6, "upper_mark_eV": -1.1}, "H 1s": {"electrons_per_atom": 0.6, "centre_eV": -6.34, "lower_mark_eV": -10.0, "upper_mark_eV": -3.3}, "O 2p": {"electrons_per_atom": 4.6, "centre_eV": -4.98, "lower_mark_eV": -9.3, "upper_mark_eV": -1.2}, "N 2p": {"electrons_per_atom": 3.5, "centre_eV": -4.27, "lower_mark_eV": -9.1, "upper_mark_eV": -1.2}, "Br 4p": {"electrons_per_atom": 5.0, "centre_eV": -2.66, "lower_mark_eV": -5.8, "upper_mark_eV": -1.2}, "Cl 3p": {"electrons_per_atom": 5.1, "centre_eV": -3.5, "lower_mark_eV": -6.8, "upper_mark_eV": -1.8}, "F 2p": {"electrons_per_atom": 5.2, "centre_eV": -6.05, "lower_mark_eV": -9.1, "upper_mark_eV": -3.3}}, "shares_within_0.3_eV_of_the_valence_band_top_percent": {"C 2p": 66, "O 2p": 13, "Cl 3p": 7, "N 2p": 6, "Br 4p": 4, "F 2p": 2, "the rest": 1}, "shares_within_0.3_eV_of_the_conduction_band_bottom_percent": {"C 2p": 75, "N 2p": 18, "O 2p": 3, "F 2p": 1, "the rest": 3}, "shares_of_the_highest_filled_state_percent": {"C 2p": 66, "O 2p": 13, "Cl 3p": 7, "N 2p": 7, "Br 4p": 4, "F 2p": 1, "the rest": 1}, "shares_of_the_lowest_empty_state_percent": {"C 2p": 74, "N 2p": 17, "O 2p": 2, "F 2p": 2, "the rest": 3}}, "ground_state": {"method": "r²SCAN+rVV10", "program": "our DFT code", "energy_above_hull_meV_per_atom": 312, "magnetic_order": "none"}, "notes_on_the_results": {"notes": ["What a shell has below the lowest energy that is counted, as in the 2s bands of N, O and F, is left out, so its count can be short. That limit may run through a band here, so the marks and centres of H 1s may depend on it.", "The remaining notes are on the crystal's structure and ground state.", "Its volume ends 7% smaller than in the measured structure from which it began. The calculation leaves out thermal and zero-point expansion."]}, "run_times": {"this_property": ["Our DFT code, r²SCAN+rVV10 single point with density of states (52 atoms, 48 k-points, 384-point k-mesh for the density of states): 1.7 min on 16 vCPUs (AMD EPYC)."]}}